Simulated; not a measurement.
{"formula": "Pb4(BO3)2(SO4)", "space_group": "P2_1/c", "property": "relaxed structure and ground state", "method": {"name": "HSE06", "program": "VASP 6.6.1", "in_general": "The crystal is relaxed with density functional theory in VASP, a plane-wave PAW code, using HSE06, a hybrid functional with a quarter of exact exchange at short range, with spin. DFT starts from a learned potential's guess (PET-MAD or PET-OMat) where that lies near the starting structure, and from the starting structure too where the guess goes far. A few collinear magnetic orders are tried wherever a moment survives, and the relaxation keeps the starting symmetry unless such an order lowers it. All this is at 0 K, for perfectly ordered crystals, without zero-point energy, spin–orbit coupling, a Hubbard U or long-range dispersion forces. VASP gives the energies, forces and stresses, and our own optimiser moves the atoms and the cell, with the stress corrected for the finite cutoff."}, "structure": {"cell": {"a": 7.045, "b": 16.062, "c": 9.583, "beta": 109.31}, "sites": [["Pb", "4e", 0.0062, 0.1879, 0.4239], ["Pb", "4e", 0.1393, 0.0621, 0.7886], ["Pb", "4e", 0.3469, 0.0651, 0.203], ["Pb", "4e", 0.4613, 0.6685, 0.9175], ["B", "4e", 0.2094, 0.244, 0.229], ["B", "4e", 0.2687, 0.5022, 1.0005], ["S", "4e", 0.2897, 0.6302, 0.5105], ["O", "4e", 0.0709, 0.2024, 0.7519], ["O", "4e", 0.097, 0.5945, 0.5075], ["O", "4e", 0.1825, 0.5121, 0.8496], ["O", "4e", 0.2334, 0.0684, 0.5704], ["O", "4e", 0.259, 0.2452, 0.1033], ["O", "4e", 0.2839, 0.1811, 0.3325], ["O", "4e", 0.2942, 0.7209, 0.5417], ["O", "4e", 0.3207, 0.6166, 0.3677], ["O", "4e", 0.3942, 0.564, 0.0785], ["O", "4e", 0.455, 0.5911, 0.6319]], "relaxed_in": "HSE06", "starting_structure": "a measured one from the Crystallography Open Database", "before_relaxation": {"space_group": "P2_1/c", "cell": {"a": 6.936, "b": 15.878, "c": 9.605, "beta": 110.77}, "sites": [["Pb", "4e", 0.0065, 0.1779, 0.4249], ["Pb", "4e", 0.1447, 0.0603, 0.7964], ["Pb", "4e", 0.3497, 0.0714, 0.2047], ["Pb", "4e", 0.4379, 0.6756, 0.9053], ["B", "4e", 0.2041, 0.2479, 0.2257], ["B", "4e", 0.263, 0.5039, 0.9989], ["S", "4e", 0.2847, 0.6338, 0.512], ["O", "4e", 0.0576, 0.1973, 0.7388], ["O", "4e", 0.0853, 0.5986, 0.4966], ["O", "4e", 0.1791, 0.5066, 0.8438], ["O", "4e", 0.2309, 0.0648, 0.5754], ["O", "4e", 0.2607, 0.2471, 0.1042], ["O", "4e", 0.2796, 0.1848, 0.3329], ["O", "4e", 0.2956, 0.7232, 0.5596], ["O", "4e", 0.3177, 0.631, 0.369], ["O", "4e", 0.3844, 0.5701, 0.0724], ["O", "4e", 0.4489, 0.589, 0.6284]]}}, "values": {"volume_Å3_per_atom": 15.05, "density_g_per_cm3": 6.77, "formation_energy_eV_per_atom": -1.698, "magnetic_order": "none"}, "measured": ["Measured at 294 K: a = 6.936 Å, b = 15.878 Å, c = 9.605 Å and β = 110.77° (Ruan et al., Journal of Solid State Chemistry, 2018; COD 1561146). The relaxed volume is 3.5% larger. In the measured cell, the relaxed fractional coordinates put every atom within 0.23 Å of its measured place."], "notes_on_the_results": {"notes": ["Relaxed Pb₄(BO₃)₂(SO₄): space group P2_1/c, 68 atoms in the primitive cell, 15.05 Å³ per atom, 6.77 g/cm³", "Neighbours: Pb1 has 5 O at 2.29 to 2.68 Å [1 more O at 3.03 Å]. Pb2 has 5 O (3 at 2.31 to 2.40 and 2 at 2.74 to 3.00 Å) [1 more O at 3.13 Å]. Pb3 has 5 O (3 at 2.28 to 2.43 and 2 at 2.77 Å) [1 more O at 3.05 Å]. Pb4 has 6 O (5 at 2.43 to 2.66 and 1 at 2.99 Å) [1 more O at 3.12 Å]. B1 and B2 have 3 O at 1.36 to 1.39 Å. S has 4 O (2 at 1.47, 1 at 1.48 and 1 at 1.49 Å). O1, O3, O5 and O9 have 1 B at 1.36 to 1.38 Å and 2 Pb at 2.28 to 2.55 Å. O2 and O8 have 1 S at 1.47 Å and 1 Pb at 2.77 to 3.00 Å (S–O–Pb 132 to 140°). O4 and O6 have 1 B at 1.38 to 1.39 Å and 3 Pb at 2.36 to 2.66 Å. O7 has 1 S at 1.48 Å and 2 Pb at 2.62 and 2.68 Å. O10 has 1 S at 1.49 Å and 3 Pb (1 at 2.74, 1 at 2.77 and 1 at 2.99 Å). The shortest Pb–B distance is 2.85 Å and Pb–Pb 3.56 Å.", "Formation energy: −1.698 eV per atom, from fcc Pb (space group Fm-3m), α-rhombohedral B (space group R-3m), orthorhombic S₈ (space group Fddd) and O₂ molecules.", "Magnetism: no moments.", "r²SCAN had relaxed the crystal to 14.74 Å³ per atom.", "Band gap (HSE06): no result, since the search for the band edges couldn't be completed."]}, "run_times": {"this_calculation": ["The learned potential PET-MAD, first guess at the structure, which DFT may not use (68 atoms): 17 s on 4 vCPUs (Intel Xeon).", "VASP, r²SCAN single point, 3 runs (68 atoms): from 7.0 min (2 k-points) to 45 min (24 k-points) on 16 vCPUs, summing to 75 min.", "The learned potential PET-OMat, finite-difference Hessian to precondition DFT's relaxation, 3 runs (68 atoms): 18 to 30 s each on 4 vCPUs, summing to 72 s.", "VASP, r²SCAN relaxation (68 atoms, 6 k-points, 5 steps): 75 min on 16 vCPUs (AMD EPYC).", "VASP, r²SCAN relaxation (68 atoms, 24 k-points, 3 steps): 55 min on 32 vCPUs (Intel Xeon).", "VASP, HSE06 relaxation (68 atoms, 2 k-points, 5 steps): 2.9 h on 32 vCPUs (AMD EPYC).", "VASP, r²SCAN single point with band energies (68 atoms, 12 k-points, bands at 74 k-points): 2.5 h on 16 vCPUs (AMD EPYC).", "Together these used 203 vCPU-hours."]}}